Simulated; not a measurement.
{"material": "AlN with Yb on 8.33% of the cation sites, stress-free", "series": ["AlN with 4 X on cation sites, in a cell of 48 formula units, stress-free: the element X changes", "AlN with n Yb on cation sites, in a cell of 48 formula units, stress-free: the number n changes"], "method": "Plane-wave PAW DFT in our DFT code, with static nuclei, in a neutral periodic cell of 48 formula units, Al44Yb4N48. Structures were searched with the learned potential PET-MAD, which also proposed the steps, and relaxed on r²SCAN+rVV10's forces at the k-point (¼, ¼, ¼). Values in r²SCAN, PBEsol and LDA are each relaxed again in that functional, on its own lattice, and HSE06's are single points on the r²SCAN+rVV10 structures. Energies, gaps and charges are taken on four k-points that include Γ, after a search for lower electronic states, which also tries spin in the main method, and in the others if the gap is narrow. A gap is between the last filled and the first empty level there, a defect's included. The smooth cutoff is centred at 570 eV, or 510 eV in HSE06. The cell's size and c/a are free, and it keeps its hexagonal shape. The cations are in one fixed quasi-random arrangement. The 4f shell of Yb is held in the core. Coordinations are Hoppe's effective ones, with their weighted bond lengths. The dopants' and vacancies' sites aren't searched again in the reversed state, so it can differ in energy. Uniform reversal is a climbing elastic band on which the columns of atoms along c are held in step. The atoms are otherwise free. A barrier is its top over the starting state. That top wasn't tested for a second unstable direction, so a lower way may lie beside it. The polarisation is half the charge that a reversal moves along c, by Berry phases. Those phases, and the images' and the reversed state's energies, are at (¼, ¼, ¼). The steepest slope is the field along c at which the band's own path would run downhill throughout. Nothing is relaxed in a field, so it only estimates the intrinsic coercive field. Real films switch by nuclei and moving walls, at lower fields. The free path holds no atoms, and its barrier depends on the cell's size. It was searched with PET-MAD, on which its way between the saddles rests. The other methods have only the saddle that is highest in the main one.", "known_errors": ["The checks against measurements give mean differences, for r²SCAN+rVV10 unless another method is named. Our marks were set beforehand. A value's is in brackets, and changes between compositions or stresses have to be within 50% of their size, with 80% going the right way.", "The polarisation, against the remanent one of AlScN, AlBN, AlYN, AlGdN, GaScN and ZnMgO films: 7% off on 15 values (mark 10%); the changes are 37% off; 6 of 6 go the right way. This met our marks.", "The steepest slope of a uniform reversal's energy against its polarisation, in stress-free cells, against alloy films' coercive fields: 4.0 times as large on 9 values (mark 50%). This missed our marks. In clamped AlScN it's 6 times. Films switch by nuclei and moving walls.", "That slope's relative changes, against those of coercive fields: the changes are 39% off; 12 of 14 go the right way. This met our marks.", "Barriers have no measured values. Other dopants weren't checked, nor the effects of vacancies.", "VASP's r²SCAN+rVV10 differs by 1% on 6 barriers (of 228 meV per formula unit on average).", "In undoped crystals, on 24 barriers (of 409 meV per formula unit on average), the differences from the RPA are 3% for r²SCAN+rVV10, 4% for r²SCAN, 8% for PBEsol, 4% for LDA and 2% for HSE06.", "The free path is searched twice, the second time harder, and the lower sound one is kept. ", "Our DFT code warns that the Berry phases' mesh is coarse, but 2×2×4 k-points changed 7 polarisations by 0.2% at most.", "Another quasi-random arrangement of the dopants changed 12 uniform barriers by 4% on average, and 19 meV per formula unit at most."], "starting_state": {"r²SCAN+rVV10": {"a_A": 3.16, "c_A": 5.011, "c_over_a": 1.586, "mean_u": 0.3843, "least_and_most_buckling_of_a_column_A": [0.43, 0.64], "volume_per_cation_site_A3": 21.66, "by_element": {"Al": {"coordination": 4.0, "bond_A": 1.898, "bader_charge_e": 2.5}, "Yb": {"coordination": 4.0, "bond_A": 2.154, "bader_charge_e": 1.92}, "N": {"coordination": 3.9, "bond_A": 1.906, "bader_charge_e": -2.45}}}, "gap_eV": {"r²SCAN+rVV10": 4.36, "HSE06": 5.13}}, "uniform_reversal": {"by the layered hexagonal structure": {"motion": "Each buckled layer flattens, and buckles the other way.", "barrier_meV_per_formula_unit": {"r²SCAN+rVV10": 208.3, "r²SCAN": 217.5, "PBEsol": 172.9, "LDA": 171.3, "HSE06": 206.7}, "polarisation_uC_per_cm2": {"r²SCAN+rVV10": 127.7, "r²SCAN": 127.5, "PBEsol": 126.6, "LDA": 128.6}, "steepest_slope_as_a_field_there_and_back_MV_per_cm": {"r²SCAN+rVV10": [28.0, 28.0], "r²SCAN": [29.1, 29.1], "PBEsol": [24.0, 23.6], "LDA": [24.3, 24.3]}, "reversed_state's_energy_meV_per_formula_unit": {"r²SCAN+rVV10": 0.4, "r²SCAN": 0.4, "PBEsol": 0.3, "LDA": 0.3}, "r²SCAN+rVV10": {"anions'_mean_travel_against_the_cations_A": 1.159, "effective_charge_of_an_anion_over_that_travel_e": -2.98, "images": {"charge_switched_uC_per_cm2": [0.0, 8.1, 20.5, 39.3, 66.0, 101.1, 128.1, 154.1, 189.2, 216.0, 234.9, 247.3, 255.4], "energy_meV_per_formula_unit": [0.0, 15.0, 60.0, 126.3, 186.4, 208.2, 205.9, 208.1, 186.6, 126.9, 60.6, 15.3, 0.4], "largest_force_left_eV_per_A": 0.07}}, "top": {"r²SCAN+rVV10": {"a_A": 3.326, "c_A": 4.286, "c_over_a": 1.288, "mean_u": 0.4776, "least_and_most_buckling_of_a_column_A": [0.07, 0.11], "volume_per_cation_site_A3": 20.54, "by_element": {"Al": {"coordination": 4.4, "bond_A": 1.942, "bader_charge_e": 2.52}, "Yb": {"coordination": 4.8, "bond_A": 2.174, "bader_charge_e": 1.91}, "N": {"coordination": 4.3, "bond_A": 1.951, "bader_charge_e": -2.47}}}, "gap_eV": {"r²SCAN+rVV10": 3.45, "HSE06": 4.16}}}}, "lowest_free_path_found": {"search": "PET-MAD relaxed 10 paths, towards 1 reversed state. The one that was kept, by its r²SCAN+rVV10 top, began as the route by the layered hexagonal structure, taken by single columns. It has 21 high summits in PET-MAD, of which r²SCAN+rVV10 refined 3.", "barrier_meV_per_formula_unit": {"r²SCAN+rVV10": 75.5, "r²SCAN": 71.8, "PBEsol": 74.3, "LDA": 77.5, "HSE06": 71.5}, "r²SCAN+rVV10": {"barrier_eV_per_cell": 3.62, "barrier_over_the_lowest_uniform_one": 0.36, "columns_at_the_top": {"under a fifth of the way": 15, "on their way": 1, "over four fifths of the way": 8}}, "top": {"r²SCAN+rVV10": {"a_A": 3.168, "c_A": 5.08, "c_over_a": 1.604, "mean_u": 0.4649, "least_and_most_buckling_of_a_column_A": [-0.66, 0.65], "volume_per_cation_site_A3": 22.07, "by_element": {"Al": {"coordination": 3.9, "bond_A": 1.892, "bader_charge_e": 2.5}, "Yb": {"coordination": 4.0, "bond_A": 2.165, "bader_charge_e": 1.93}, "N": {"coordination": 3.8, "bond_A": 1.9, "bader_charge_e": -2.45}}}, "gap_eV": {"r²SCAN+rVV10": 3.93, "HSE06": 4.63}}}, "changes": {"from": "AlN, stress-free", "the barrier to uniform reversal by the layered hexagonal structure, in meV per formula unit": {"r²SCAN+rVV10": -17.9, "r²SCAN": -17.3, "PBEsol": -21.6, "LDA": -22.8, "HSE06": -16.9, "methods_agree_on_the_sign": "yes"}, "the barrier on the lowest free path found, in meV per formula unit": {"r²SCAN+rVV10": -19.5, "r²SCAN": -19.6, "PBEsol": -18.2, "LDA": -18.5, "HSE06": -20.5, "methods_agree_on_the_sign": "yes"}, "the polarisation that reverses by the layered hexagonal structure, in μC/cm²": {"r²SCAN+rVV10": -7.3, "r²SCAN": -7.2, "PBEsol": -7.2, "LDA": -7.4, "methods_agree_on_the_sign": "yes"}}, "r²SCAN+rVV10_structure_at_the_top_by_the_layered_hexagonal_structure": {"cell_A": [[9.979, 0.0, 0.0], [0.0, 11.523, 0.0], [0.0, 0.0, 8.572]], "fractional_positions": {"Al": "0.9978 0.0031 0.9754; 0.1636 0.2501 0.9757; 0.0011 0.1666 0.2270; 0.1591 0.4153 0.2172; 0.9948 0.0010 0.4785; 0.1616 0.2520 0.4775; 0.9996 0.1672 0.7265; 0.1596 0.4173 0.7356; 0.9970 0.5009 0.9765; 0.1619 0.7502 0.9754; 0.0028 0.6664 0.2269; 0.1588 0.9154 0.2176; 0.9940 0.4986 0.4772; 0.1595 0.7530 0.4787; 0.0001 0.6648 0.7269; 0.1603 0.9165 0.7362; 0.3312 0.9999 0.9781; 0.5023 0.2430 0.9844; 0.3295 0.1701 0.2190; 0.5059 0.4095 0.2231; 0.5052 0.2439 0.4693; 0.3308 0.1654 0.7348; 0.3289 0.5031 0.9806; 0.4977 0.7532 0.9679; 0.3284 0.6761 0.2183; 0.5018 0.9200 0.2188; 0.5020 0.7541 0.4869; 0.3273 0.6740 0.7346; 0.5035 0.9191 0.7348; 0.6704 0.9993 0.9756; 0.8349 0.2479 0.9774; 0.6709 0.1628 0.2249; 0.8371 0.4104 0.2251; 0.6736 0.9982 0.4780; 0.8339 0.2479 0.4759; 0.6704 0.1607 0.7285; 0.8394 0.4134 0.7288; 0.6738 0.4968 0.9756; 0.8394 0.7531 0.9716; 0.8381 0.9203 0.2251; 0.6763 0.4965 0.4792; 0.8385 0.7532 0.4831; 0.6725 0.6688 0.7292; 0.8360 0.9177 0.7289", "Yb": "0.3307 0.9989 0.4735; 0.5015 0.4115 0.7289; 0.3287 0.5039 0.4681; 0.6674 0.6684 0.2244", "N": "0.9987 0.0048 0.2114; 0.1631 0.2500 0.2101; 0.0002 0.1651 0.4686; 0.1457 0.4101 0.4587; 0.9995 0.0021 0.7192; 0.1665 0.2517 0.7202; 0.9993 0.1674 0.9619; 0.1625 0.4165 0.9712; 0.9958 0.5019 0.2121; 0.1623 0.7500 0.2108; 0.9996 0.6632 0.4692; 0.1440 0.9104 0.4600; 0.9989 0.4993 0.7183; 0.1619 0.7534 0.7199; 0.9994 0.6650 0.9617; 0.1619 0.9167 0.9702; 0.3306 0.0013 0.2043; 0.5020 0.2423 0.2147; 0.3303 0.1851 0.4607; 0.5186 0.4080 0.4536; 0.3289 0.9980 0.7309; 0.5017 0.2268 0.7138; 0.3315 0.1684 0.9692; 0.5005 0.4129 0.9801; 0.3317 0.5031 0.2050; 0.4843 0.7608 0.2065; 0.3315 0.6904 0.4646; 0.5198 0.9119 0.4648; 0.3151 0.5097 0.7284; 0.4991 0.7517 0.7242; 0.3302 0.6708 0.9657; 0.5020 0.9204 0.9645; 0.6702 0.9981 0.2112; 0.8363 0.2463 0.2164; 0.6709 0.1619 0.4624; 0.8356 0.4127 0.4652; 0.6710 0.9976 0.7193; 0.8325 0.2482 0.7142; 0.6702 0.1651 0.9678; 0.8371 0.4119 0.9652; 0.6725 0.4836 0.2101; 0.8528 0.7602 0.2140; 0.6681 0.6661 0.4810; 0.8349 0.9174 0.4670; 0.6861 0.5053 0.7194; 0.8382 0.7534 0.7167; 0.6696 0.6678 0.9551; 0.8353 0.9176 0.9638"}}, "run_times": ["one route's r²SCAN+rVV10 relaxations and elastic bands in our DFT code, with starts and steps from PET-MAD (96 atoms): 2,080 s on 8 vCPUs (Intel Xeon).", "a search for paths with PET-MAD, and its r²SCAN+rVV10 saddles in our DFT code, 2 runs (96 atoms): 4,574 to 9,634 s each on 8 vCPUs (Intel Xeon).", "r²SCAN+rVV10 single points in our DFT code, with a search for lower electronic states and Bader charges (96 atoms): 1,314 s on 8 vCPUs (Intel Xeon).", "the phases, bands and saddle relaxed again in r²SCAN, in our DFT code, with steps from PET-MAD (96 atoms): 497 s on 8 vCPUs (Intel Xeon).", "r²SCAN single points in our DFT code, with a search for lower electronic states (96 atoms): 214 s on 8 vCPUs (AMD EPYC).", "the phases, bands and saddle relaxed again in PBEsol, in our DFT code, with steps from PET-MAD (96 atoms): 460 s on 8 vCPUs (Intel Xeon).", "PBEsol single points in our DFT code, with a search for lower electronic states (96 atoms): 130 s on 8 vCPUs (Intel Xeon).", "the phases, bands and saddle relaxed again in LDA, in our DFT code, with steps from PET-MAD (96 atoms): 213 s on 8 vCPUs (AMD EPYC).", "LDA single points in our DFT code, with a search for lower electronic states (96 atoms): 160 s on 8 vCPUs (Intel Xeon).", "HSE06 single points in our DFT code, with a search for lower electronic states (96 atoms): 605 s on 16 vCPUs (AMD EPYC).", "r²SCAN+rVV10 single points in our DFT code, with a search for lower electronic states and Berry phases (96 atoms): 319 s on 8 vCPUs (AMD EPYC).", "r²SCAN single points in our DFT code, with a search for lower electronic states and Berry phases (96 atoms): 349 s on 8 vCPUs (Intel Xeon).", "PBEsol single points in our DFT code, with a search for lower electronic states and Berry phases (96 atoms): 179 s on 8 vCPUs (Intel Xeon).", "LDA single points in our DFT code, with a search for lower electronic states and Berry phases (96 atoms): 171 s on 8 vCPUs (AMD EPYC)."]}